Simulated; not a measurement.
{"formula": "NdRuGe", "space_group": "P4/nmm", "property": "orbital make-up of the electronic states", "method": {"name": "r²SCAN, with Löwdin's projections of the states", "program": "our DFT code", "known_error": "In our tests on 61 crystals, our DFT code and VASP agreed within 0.05 eV on a centre and 1 point on a share nine times in ten, but another choice of orbitals often changes a share by 10 to 60% of itself, and typically moves a centre by 0.1 eV, or by 0.3 for an early metal's d and 0.7 for a metal's p."}, "notes": ["Our DFT code projects the states on free atoms' orbitals, made orthogonal by Löwdin's method, and our own script averages over energy, so counts and shares are approximate.", "A shell's centre is the mean energy of the middle 80% of its filled states, over all its element's atoms, and its marks are the means around their 10% and 90% points. Its count includes its share of the bonds, so a formally empty shell has one too.", "Energies are from the Fermi level, and states are counted down to −12 eV, or −17 for Nd 5d, Ge 4s and Ge 4p. A shell may have gaps between its marks, so its centre is a mean and needn't be a level. Weight in a distant band can pull a mark far out, and the centre too.", "Densities of states are of both spins, and are converged to about 5%, except beside narrow peaks and in dips. Those at the Fermi level are averaged over about 0.1 eV, so beside a steep edge they take in its tail.", "The rest of the states lies in shells that aren't named, such as most elements' outer s, or in no orbital, as between the atoms. Most metals' empty p shells aren't projected on, so their neighbours' counts and shares take in part of that weight.", "The d shell of Nd is wide enough to take in part of the neighbours' states, so its weight in the filled states and at the Fermi level can be too high.", "The remaining notes are on the crystal's structure and ground state.", "Nd is calculated as trivalent, with its 4f electrons held in the core, so their moment and levels are left out. Its PAW file is pslibrary's, regenerated with an added f projector that was set by agreement with VASP."], "caution": "The crystal's structure or ground state is in some doubt; see the notes after the results.", "values": {"filled_shells": {"Nd 5d": {"electrons_per_atom": 2.2, "centre_eV": -2.07, "lower_mark_eV": -6.2, "upper_mark_eV": -0.2}, "Ru 4d": {"electrons_per_atom": 7.4, "centre_eV": -2.26, "lower_mark_eV": -4.4, "upper_mark_eV": -0.8}, "Ge 4s": {"electrons_per_atom": 1.3, "centre_eV": -9.06, "lower_mark_eV": -9.6, "upper_mark_eV": -6.0}, "Ge 4p": {"electrons_per_atom": 2.8, "centre_eV": -3.03, "lower_mark_eV": -4.5, "upper_mark_eV": -0.9}}, "states_at_the_fermi_level_per_eV_per_atom": 0.79, "mean_states_per_eV_per_atom_in_ranges_from_the_fermi_level": {"−1.5 to 0 eV": 0.95, "−0.3 to 0 eV": 0.83, "0 to 0.3 eV": 0.62, "0 to 1.5 eV": 0.62}, "shares_at_the_fermi_level_percent": {"Nd 5d": 44, "Ru 4d": 31, "Ge 4p": 16, "the rest": 8}, "states_at_the_fermi_level_per_eV_per_atom_of_its_element": {"Nd 5d": 1.03, "Ru 4d": 0.74, "Ge 4s": 0.011, "Ge 4p": 0.39}}, "structure": {"origin_choice": 2, "cell": {"a": 4.308, "c": 6.852}, "sites": [["Nd", "2c", 0.25, 0.25, 0.3114], ["Ru", "2a", 0.75, 0.25, 0], ["Ge", "2c", 0.25, 0.25, 0.81]], "relaxed_in": "r²SCAN", "starting_structure": "a calculated one from the Materials Project"}, "ground_state": {"method": "r²SCAN", "program": "our DFT code", "energy_above_hull_meV_per_atom": 0, "magnetic_order_without_4f_moments": "none"}, "notes_on_the_results": {"notes": ["Within 1.5 eV of the Fermi level the density of states, per eV and atom and averaged over about 0.1 eV, is highest (1.58) at the lower end of that range. Within 1.5 eV of the Fermi level it is lowest (0.38) at +0.65 eV.", "The remaining notes are on the crystal's structure and ground state.", "Learned potentials relaxed some other structures of this formula and put them higher, and DFT didn't calculate them, so one may still be lower."]}, "run_times": {"this_property": ["Our DFT code, r²SCAN single point with density of states (6 atoms, 320 k-points, 2,250-point k-mesh for the density of states): 21 s on 4 vCPUs (AMD EPYC)."]}}